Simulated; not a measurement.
{"what": "Modifying a surface, as before an etch: added Cl, on bare Cu(111)", "coverage": "12 Cl atoms in the cell, which is 18.2 per nm², or 1 for each (1×1) cell of the unreconstructed face", "series": "The coverage changes, through 1, 3, 4, 6, 9 and 12 in the cell.", "method": "Plane-wave PAW DFT in our DFT code, with a smooth cutoff centred on 570 eV, a shifted 4×4 mesh, a dipole correction, and Gaussian smearing of 0.2 eV, extrapolated to zero. Slabs and gases were relaxed in r²SCAN+rVV10. RPBE and rev-vdW-DF2 are single points on the r²SCAN+rVV10 structures and lattice, and of those only rev-vdW-DF2 has dispersion. The cell keeps the untreated lattice, so a modified layer can be strained. Energies have no zero-point, thermal or spin–orbit terms, and none is a barrier. Each slab's energy had a search for lower electronic states, spin-polarised ones included. Each gas is the lowest of a few shapes, in each functional's own lowest spin, which needn't be the measured ground state.", "starting_surface": "Cu₆₀, over 65.9 Å². The slab was cut from the bulk crystal, with 5 atomic layers. The lowest 2 are held at the bulk's places.", "search": "Basin hopping with short anneals, on the learned potentials PET-MAD-XS and PET-MAD-S (1.6), which have no spin, tried 19,410 structures, with the added atoms on the surface, in its bonds and beneath it. From the lowest, 400 more were tried on another learned potential. In at least one round the lowest there didn't count, as part of its layer had come off or stood too high. The lowest structures on like materials, at a lower coverage (repeated at other sites) and with other added elements were also tried here, first on a learned potential. The surface's own atoms could move, but none was added or lost. A structure didn't count if a molecule had come off, if two like added atoms had bonded, if one lay among the held atoms, or if it stood over 6 Å above the starting top. DFT calculated 20 of them and relaxed 6, with PET-MAD-S choosing the optimiser's steps. DFT ranked them without spin, apart from the few that had a search for lower states, and then tried 19 of the others again with spin. The lowest in this cell needn't be the real surface's form, nor one that it can reach.", "known_errors": "This kind's check against measurements passed for structures, and missed for energies and levels. In r²SCAN+rVV10, 25 bond lengths of adatoms on metals, Si and Ge were off by a mean 1.3% (0.03 Å), and the commonest site was right in all 30 layers, though for I on Ni(100) the lowest structure was a rebuilt one, and not the measured overlayer. It overbound H, O, Cl and I on metals by a mean 12% of the bond to the free atom (0.41 eV in 14 cases, against a mark of 8%), and by 28% in the four with a halogen. On those 14, rev-vdW-DF2 erred by 12% and RPBE by 5%. They take the lowest calculated coverage, which can be below the measured one. In r²SCAN+rVV10, eight changes of a work function, ionisation energy or electron affinity were off by a mean 38% (0.51 eV, against a mark of 25%), and 11 of 12 measured signs were right. The largest error was 87% (2.6 eV), for O on diamond, where the search found a rebuilt layer that the real surface needn't have. Against nine measured enthalpies of reactions among main-group gases, the bare electronic energies were off by a mean 2% (0.16 eV) in r²SCAN+rVV10, 8% in RPBE, 5% in rev-vdW-DF2 and 2% in HSE06. Against four of tungsten's fluorides, which also lack spin–orbit coupling, r²SCAN+rVV10 overbound by a mean 7% (0.9 eV). Removal energies haven't been checked against measurements, and aren't etch rates. They can jump by several eV between coverages, with how well the hole heals. Of about 1,600 whose remaining atoms another calculation also reached, a fifth were over 10% lower with the rest in its lowest known form. RPBE's removal energies can be far below the others'. In one test each on Si, TiN and HfO₂, relaxing the slabs in RPBE at its own volume raised them by 1, 5 and 19% (up to 0.65 eV), which closed under a fifth of that difference. A second search, twice as hard and from another seed, ended over 0.05 eV a cell above or below the first in 3 of 78 plain overlayers, and in 33 of 76 rebuilt layers. Those 33 differed by a median 3% of the mean reaction energy (0.04 eV), and four by over 10%. On the same structures and one k-point, VASP differed from our DFT code by a mean 0.7% in both 173 reaction energies (0.01 eV) and 100 removal energies (0.03 eV). Lower structures can still have been missed. A rebuilt layer's shift of levels depends on the structure that its search ended in, which all the methods share. In 76 such layers a second search moved it by a mean 22% (0.24 eV) in r²SCAN+rVV10, and by up to 2 eV, with a change of sign. It moved 78 plain overlayers' shifts by a mean 4%, and seven of those by 0.05 to 0.5 eV.", "doubts": ["Some of these results are doubtful; see the notes after them."], "lowest_structure_in_r²SCAN+rVV10": "Back bonds broken in the cell: 38. Added atoms that lie beneath a neighbour: 4. Atoms other than H, N, O, S and halogens that lie over 1.2 Å from the starting places that they best match: 6 Cu (up to 4.8 Å; 5 lifted by over 1.5 Å, and at most 4.6). New bonds among the surface's own atoms: 3 Cu–Cu.", "reaction_energies_eV (negative is downhill)": [{"reaction": "1/2 Cl₂(g) → Cl(surface)", "mean_from_the_starting_surface": {"r²SCAN+rVV10": -1.53, "RPBE": -0.92, "rev-vdW-DF2": -1.3}, "methods_on_its_sign": "they agree", "mean_from_9_to_12_in_the_cell": {"r²SCAN+rVV10": -1.22, "RPBE": -0.59, "rev-vdW-DF2": -1.02}}, {"reaction": "Cl(g) → Cl(surface)", "mean_from_the_starting_surface": {"r²SCAN+rVV10": -2.84, "RPBE": -2.21, "rev-vdW-DF2": -2.72}, "methods_on_its_sign": "they agree"}, {"reaction": "HCl(g) → Cl(surface) + 1/2 H₂(g)", "mean_from_the_starting_surface": {"r²SCAN+rVV10": -0.57, "RPBE": -0.01, "rev-vdW-DF2": -0.44}, "methods_on_its_sign": "too near zero to tell"}], "taking_off_an_atom": {"about": "The energy to take one atom of the surface into the gas, alone or with ligands from within 5 Å. PET-MAD-S ranked up to 12 unlike atoms that have enough within that reach, mostly with only their own and the nearest others, and DFT relaxed what the easiest of those left behind. That had no further search, so each value is an upper bound on its reaction's energy in this cell. A lone atom was taken from a modified site. Bonds and moves are net changes, since a like atom can drop into the hole. Only these products were tried.", "from_this_surface": [{"leaves_as": "Cu(g)", "its_unpaired_electrons_in_r²SCAN+rVV10": 1, "energy_eV": {"r²SCAN+rVV10": 3.98, "RPBE": 2.9, "rev-vdW-DF2": 3.57}, "methods_on_the_sign": "they agree", "bonds_cut": {"Cu–Cu": 2, "Cu–Cl": 2}, "net_bonds_gained_by_the_rest": {"Cu–Cl": -1, "Cu–Cu": -1}, "atoms_tried": 5, "largest_move_of_the_rest_Å": 1.05, "doubts": ["Some of these results are doubtful; see the notes after them."], "notes_on_the_results": {"doubts": ["It's magnetic in r²SCAN+rVV10 (1.6 μB over all atoms) but hardly or not at all in rev-vdW-DF2, so that may be r²SCAN's known excess of magnetism."]}}, {"leaves_as": "CuCl(g)", "its_unpaired_electrons_in_r²SCAN+rVV10": 0, "energy_eV": {"r²SCAN+rVV10": 2.69, "RPBE": 1.32, "rev-vdW-DF2": 2.26}, "methods_on_the_sign": "they agree", "bonds_cut": {"Cu–Cu": 1, "Cu–Cl": 3}, "net_bonds_gained_by_the_rest": {"Cu–Cl": 3}, "its_ligands": "It had 1 of its 1 ligand already.", "atoms_tried": 5, "largest_move_of_the_rest_Å": 1.32}, {"leaves_as": "CuCl₂(g)", "its_unpaired_electrons_in_r²SCAN+rVV10": 1, "energy_eV": {"r²SCAN+rVV10": 2.35, "RPBE": 0.17, "rev-vdW-DF2": 1.87}, "methods_on_the_sign": "they agree", "bonds_cut": {"Cu–Cu": 2, "Cu–Cl": 2}, "net_bonds_gained_by_the_rest": {"Cu–Cu": 1, "Cu–Cl": 1}, "its_ligands": "It had 2 of its 2 ligands already.", "atoms_tried": 5, "largest_move_of_the_rest_Å": 2.58}], "from_the_starting_surface": [{"leaves_as": "Cu(g)", "its_unpaired_electrons_in_r²SCAN+rVV10": 1, "energy_eV": {"r²SCAN+rVV10": 5.08, "RPBE": 3.77, "rev-vdW-DF2": 4.41}, "methods_on_the_sign": "they agree", "bonds_cut": {"Cu–Cu": 9}, "atoms_tried": 1, "largest_move_of_the_rest_Å": 0.04}]}, "the_modified_layer": {"about": "All in r²SCAN+rVV10, as means over each group. For the surface's own atoms, two numbers are the values before and after the modification. Bonds are judged by distance. A back bond joins two of the starting surface's atoms, other than H and terminal groups, and counts as broken once it's 25% longer or another atom has gone into it. ICOHP (more negative for a stronger covalent bond, and not a bond energy) and the bond order ICOBI come from our DFT code's own, still provisional projection, and compare only between bonds of the same elements. Bader's charges are left out where their basins are in doubt. Löwdin's depend on the projection, and show only trends.", "added_atoms": [{"atoms": "6 Cl, bonded to 3 Cu", "height_over_those_Å": 1.06, "Bader_charge_e": -0.56, "Löwdin_charge_e": -0.48, "Cl–Cu": {"length_Å": 2.363, "range_Å": [2.19, 2.47], "ICOHP_eV": -1.3, "ICOBI": 0.18}}, {"atoms": "2 Cl, bonded to 3 Cu, with at least one of those over 0.6 Å above it", "height_over_those_Å": 0.8, "Bader_charge_e": -0.57, "Löwdin_charge_e": -0.5, "Cl–Cu": {"length_Å": 2.354, "range_Å": [2.22, 2.5], "ICOHP_eV": -1.36, "ICOBI": 0.18}}, {"atoms": "2 Cl, bonded to 2 Cu", "height_over_those_Å": 0.93, "Bader_charge_e": -0.52, "Löwdin_charge_e": -0.44, "Cl–Cu": {"length_Å": 2.163, "range_Å": [2.11, 2.2], "ICOHP_eV": -2.35, "ICOBI": 0.36}}, {"atoms": "1 Cl, bonded to 4 Cu, with at least one of those over 0.6 Å above it", "height_over_those_Å": 0.83, "Bader_charge_e": -0.59, "Löwdin_charge_e": -0.49, "Cl–Cu": {"length_Å": 2.404, "range_Å": [2.29, 2.72], "ICOHP_eV": -1.14, "ICOBI": 0.14}}, {"atoms": "1 Cl, bonded to 2 Cu, with at least one of those over 0.6 Å above it", "height_over_those_Å": -0.5, "Bader_charge_e": -0.56, "Löwdin_charge_e": -0.46, "Cl–Cu": {"length_Å": 2.224, "range_Å": [2.12, 2.33], "ICOHP_eV": -2.04, "ICOBI": 0.29}}], "lowest_and_highest_added_atom_over_the_starting_top_Å": [-0.17, 5.3], "mean_distance_to_the_nearest_like_added_atom_Å": {"Cl": 3.31}, "the_surface's_atoms": [{"atoms": "3 Cu, bonded to 1 Cl of the added atoms", "rise_Å": 0.01, "Bader_charge_e": [0.02, 0.12], "change_of_Löwdin_charge_e": 0.09, "back_bonds_an_atom": {"before": 12.0, "kept": 10.0, "broken": 2.0}, "kept_back_bonds": {"to": "Cu", "length_Å": [2.515, 2.527], "ICOHP_eV": [-0.83, -0.82], "ICOBI": [0.102, 0.108]}}, {"atoms": "5 Cu, bonded to 2 Cl of the added atoms", "rise_Å": 0.01, "Bader_charge_e": [-0.03, 0.39], "change_of_Löwdin_charge_e": 0.32, "back_bonds_an_atom": {"before": 9.0, "kept": 6.2, "broken": 2.8}, "kept_back_bonds": {"to": "Cu", "length_Å": [2.511, 2.565], "ICOHP_eV": [-0.83, -0.79], "ICOBI": [0.118, 0.126]}}, {"atoms": "1 lifted Cu, bonded to 2 Cl of the added atoms", "rise_Å": 3.91, "Bader_charge_e": [-0.03, 0.58], "change_of_Löwdin_charge_e": 0.44, "back_bonds_an_atom": {"before": 9.0, "kept": 1.0, "broken": 8.0, "new": {"Cu": 1.0}}, "kept_back_bonds": {"to": "Cu", "length_Å": [2.518, 2.574], "ICOHP_eV": [-0.91, -0.71], "ICOBI": [0.133, 0.124]}}, {"atoms": "2 Cu, bonded to 3 Cl of the added atoms", "rise_Å": -0.02, "Bader_charge_e": [-0.03, 0.42], "change_of_Löwdin_charge_e": 0.35, "back_bonds_an_atom": {"before": 9.0, "kept": 5.5, "broken": 3.5, "new": {"Cu": 0.5}}, "kept_back_bonds": {"to": "Cu", "length_Å": [2.511, 2.58], "ICOHP_eV": [-0.83, -0.75], "ICOBI": [0.119, 0.12]}}, {"atoms": "3 lifted Cu, bonded to 3 Cl of the added atoms", "rise_Å": 4.11, "Bader_charge_e": [-0.03, 0.67], "change_of_Löwdin_charge_e": 0.53, "size_of_the_Hirshfeld_moment_μB": [0, 0.13], "back_bonds_an_atom": {"before": 9.0, "kept": 1.3, "broken": 7.7, "new": {"Cu": 1.0}}, "kept_back_bonds": {"to": "Cu", "length_Å": [2.517, 2.757], "ICOHP_eV": [-0.92, -0.46], "ICOBI": [0.134, 0.089]}}, {"atoms": "1 lifted Cu, bonded to 4 Cl of the added atoms", "rise_Å": 3.56, "Bader_charge_e": [-0.03, 0.84], "change_of_Löwdin_charge_e": 0.66, "size_of_the_Hirshfeld_moment_μB": [0, 0.27], "back_bonds_an_atom": {"before": 9.0, "kept": 1.0, "broken": 8.0}, "kept_back_bonds": {"to": "Cu", "length_Å": [2.518, 3.058], "ICOHP_eV": [-0.92, -0.11], "ICOBI": [0.135, 0.034]}}], "broken_back_bonds_in_the_cell": 38, "the_cell's_net_and_summed_absolute_moments_μB": {"after": [0.97, 1.0]}}, "levels_eV": {"work_function_before_and_after": {"r²SCAN+rVV10": [4.95, 5.94], "RPBE": [4.66, 5.68], "rev-vdW-DF2": [5.06, 6.02]}, "its_change": {"r²SCAN+rVV10": 1.0, "RPBE": 1.02, "rev-vdW-DF2": 0.96}}, "other_structures": {"others_that_r²SCAN+rVV10_relaxed_to_within_0.01_to_0.2_eV_a_cell": 2, "some_with_other_sites_or_bonds (which needn't be the next lowest)": [{"r²SCAN+rVV10_energy_above_this_one_eV_a_cell": 0.11, "added_atoms": "3 Cl bonded to 2 Cu; 3 Cl bonded to 3 Cu; 3 Cl bonded to 3 Cu, with at least one of those over 0.6 Å above it; 3 Cl bonded to 4 Cu, with at least one of those over 0.6 Å above it. Broken bonds of the surface's own: 40. New ones: 3."}]}, "structure": {"about": "Relaxed in r²SCAN+rVV10, in Cartesian Å, and without its 36 deepest atoms.", "cell": [[8.721, 0.0, 0.0], [-4.36, 7.553, 0.0], [0.0, 0.0, 28.0]], "added": ["Cl 2.94 2.74 15.49", "Cl -0.28 1.28 15.02", "Cl -2.68 4.96 14.87", "Cl 2.56 6.01 14.74", "Cl 4.34 0.37 13.43", "Cl 0.65 4.48 12.30", "Cl 6.78 2.18 12.17", "Cl 1.24 1.03 12.02", "Cl 3.63 3.16 11.27", "Cl -2.26 5.39 11.21", "Cl 3.02 6.64 11.17", "Cl 4.36 0.04 10.02"], "others": ["Cu -3.86 6.78 14.84", "Cu 2.03 1.25 14.15", "Cu -1.36 6.42 14.10", "Cu 2.07 3.94 13.91", "Cu 6.64 0.48 13.76", "Cu -0.68 3.86 10.27", "Cu 7.91 1.28 10.26", "Cu 1.63 5.01 10.23", "Cu 1.53 2.47 10.22", "Cu 5.68 2.66 10.18", "Cu -2.97 7.33 10.11", "Cu 4.40 5.04 10.08", "Cu -1.46 2.54 8.22", "Cu 0.73 3.77 8.22", "Cu 0.71 1.25 8.21", "Cu 0.73 6.25 8.19", "Cu -1.48 5.02 8.17", "Cu 5.12 1.28 8.16", "Cu 2.94 7.54 8.16", "Cu 2.88 0.01 8.14", "Cu 2.90 2.54 8.14", "Cu 2.90 5.03 8.11", "Cu 5.08 3.77 8.09", "Cu 5.07 6.27 8.06"]}, "notes_on_the_results": {"doubts": ["It's magnetic in r²SCAN+rVV10 (1.0 μB over all atoms) but hardly or not at all in RPBE, so that may be r²SCAN's known excess of magnetism."]}, "run_times": ["r²SCAN+rVV10 relaxation of the starting surface in our DFT code, with other functionals' single points (60 atoms): 831 s on 16 vCPUs (AMD EPYC).", "r²SCAN+rVV10 relaxations of a gas in our DFT code, with other functionals' single points, 7 runs (1 to 3 atoms): 29 to 643 s each on 8 vCPUs (AMD EPYC).", "relaxations with the treatment undone, on the learned potential PET-MAD-S (1.6): 25 s on 32 vCPUs (AMD EPYC).", "r²SCAN+rVV10 relaxations of the surfaces that products leave behind, in our DFT code, with other functionals' single points, 2 runs (59 to 69 atoms): 465 to 6,038 s each on 32 vCPUs (AMD EPYC).", "basin hopping on the learned potentials PET-MAD-XS and PET-MAD-S (1.6), 2 runs (72 atoms): 1,217 to 1,960 s each on 16 vCPUs (AMD EPYC, Intel Xeon).", "random changes to structures, with no calculation, 2 runs: 5 to 7 s each on 4 vCPUs (AMD EPYC).", "relaxations with a learned potential, and not DFT, 6 runs (72 atoms): 1 to 36 s each on one shared H100.", "r²SCAN+rVV10 relaxations of a coverage's candidates in our DFT code, with other functionals' single points, 2 runs (72 atoms): 2,788 to 6,374 s each on 32 vCPUs (AMD EPYC)."]}